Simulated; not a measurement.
{"formula": "AuScSnTe3", "space_group": "Cmcm", "property": "Mössbauer parameters", "of": {"nucleus": "119Sn"}, "method": {"name": "r²SCAN+rVV10", "program": "dft", "known_error": "In our tests its isomer shifts missed 27 measured ones by 0.12 mm/s on average, and its splittings were typically a quarter off, and too large for tin(II)."}, "notes": ["The parameters are for atoms at rest. Velocities are for the γ ray of 23.87 keV. The splitting has the sign of eQVzz, for the excited level's tabulated quadrupole moment Q of −132 mb (Stone, IAEA, INDC(NDS)-0833, 2021).", "The isomer shift is against CaSnO₃ or SnO₂, from the density at the nucleus by a straight line that is fitted to the measured shifts of 27 sites. How well it ranks similar crystals hasn't been tested.", "Spin–orbit coupling is left out, which can move the gradients at and beside Au, Sn and Te. In our tests it moved some heavy elements' by next to nothing, and Bi's in Bi₂Se₃ by over half."], "values": {"sites": {"Sn": {"isomer_shift_mm_per_s": 3.53, "quadrupole_splitting_mm_per_s": 0.21, "Vzz_1e21_V_per_m2": -2.4, "asymmetry": 0.51, "Vzz_axis": "along b"}}}, "structure": {"cell": {"a": 4.131, "b": 14.685, "c": 11.037}, "sites": [["Au", "4c", 0, 0.4574, 0.25], ["Sc", "4a", 0, 0, 0], ["Sn", "4c", 0, 0.8055, 0.25], ["Te", "4c", 0, 0.0834, 0.25], ["Te", "8f", 0, 0.3586, 0.0381]], "relaxed_in": "r²SCAN+rVV10", "starting_structure": "a calculated one from the Open Quantum Materials Database"}, "ground_state": {"method": "r²SCAN+rVV10", "program": "dft", "energy_above_hull_meV_per_atom": 88, "magnetic_order": "none"}, "notes_on_the_results": {"notes": ["By Löwdin's projections, Sn's valence shell holds 1.91 s and 1.96 p electrons, of which the p orbital along the axis of Vzz holds 0.72 electrons, and the two across it 0.62 each on average. These counts move charge from anions to cations, so they compare only between sites with like neighbours, and to about 0.03 electron. In our tests an imbalance of under 0.2 electron followed the gradient poorly. In a few test crystals an s electron was worth about +3.6 mm/s of shift, and a p electron −0.4."]}, "run_times": {"this_property": ["r²SCAN+rVV10 single point with electric field gradients, 2 runs (12 atoms): 16 s (288 k-points) and 27 s (648 k-points) on 16 vCPUs (AMD EPYC).", "r²SCAN+rVV10 single point (12 atoms, 288 k-points): 22 s on 16 vCPUs (AMD EPYC).", "Together these used 17 vCPU-minutes."]}}